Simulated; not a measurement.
{"formula": "Li2ZnGe", "space_group": "F-43m", "property": "relaxed structure and ground state", "method": {"name": "PBE+D3", "program": "dft", "in_general": "The crystal is relaxed with density functional theory in a plane-wave PAW code, using PBE+D3, with spin. That is PBE, a GGA functional, with the D3(BJ) correction for dispersion forces. DFT starts from a learned potential's guess (PET-MAD or PET-OMat) where that lies near the starting structure, and from the starting structure too where the guess goes far. A few collinear magnetic orders are tried wherever a moment survives, and the relaxation keeps the starting symmetry unless such an order lowers it. All this is at 0 K, for perfectly ordered crystals, without zero-point energy, spin–orbit coupling or a Hubbard U."}, "values": {"volume_Å3_per_atom": 13.62, "density_g_per_cm3": 4.63, "formation_energy_eV_per_atom": -0.397, "band_gap_eV": 0.0, "magnetic_order": "none"}, "structure": {"cell": {"a": 6.017}, "sites": [["Li", "4a", 0, 0, 0], ["Li", "4c", 0.25, 0.25, 0.25], ["Zn", "4b", 0.5, 0.5, 0.5], ["Ge", "4d", 0.75, 0.75, 0.75]], "relaxed_in": "PBE+D3", "starting_structure": "a measured one from the Crystallography Open Database", "before_relaxation": {"space_group": "F-43m", "cell": {"a": 6.114}, "sites": [["Li", "4a", 0, 0, 0], ["Li", "4c", 0.25, 0.25, 0.25], ["Zn", "4b", 0.5, 0.5, 0.5], ["Ge", "4d", 0.75, 0.75, 0.75]]}}, "measured": ["Measured at an unlisted temperature: a = 6.114 Å (Solid State Sciences 8, 208, 2006; COD 1528672). The relaxed volume is 4.7% smaller."], "notes_on_the_results": {"notes": ["Relaxed Li₂ZnGe: space group F-43m, 4 atoms in the primitive cell, 13.62 Å³ per atom, 4.63 g/cm³", "Neighbours: Li1 has 4 Ge at 2.61 Å, 4 Li at 2.61 Å and 6 Zn at 3.01 Å. Li2 has 4 Li at 2.61 Å, 4 Zn at 2.61 Å and 6 Ge at 3.01 Å. Zn has 10 Li (4 at 2.61 and 6 at 3.01 Å) and 4 Ge at 2.61 Å. Ge has 10 Li (4 at 2.61 and 6 at 3.01 Å) and 4 Zn at 2.61 Å.", "Formation energy: −0.397 eV per atom, from bcc Li (space group Im-3m), hcp Zn (space group P6_3/mmc) and Ge (space group Fd-3m).", "Magnetism: no moments survive from a start with parallel spins.", "Band gap (PBE+D3): none, or under 0.05 eV, as the valence and conduction bands touch or nearly do. They are at most 0.04 eV apart, and the search goes no further. The density of states at the Fermi level, averaged over about 0.1 eV, is under 0.02 per eV per atom."]}, "run_times": {"this_calculation": ["PBE+D3 single point, 3 runs (4 atoms): from 2 s (6×6×6 k-mesh, spin-polarised) to 2 s (8×8×8 k-mesh, light settings) on 4 vCPUs (AMD EPYC), summing to 6 s.", "PBE+D3 relaxation, 2 runs (4 atoms, 4 steps): 3 s (9×9×9 k-mesh) and 6 s (16×16×16 k-mesh) on 4 vCPUs (AMD EPYC).", "PBE+D3 single point with band energies, 3 runs (4 atoms, 9×9×9 k-mesh): from 3 s (bands at 145 k-points) to 4 s (bands at 413 k-points) on 4 vCPUs (AMD EPYC), summing to 10 s.", "s-dftd3, D3 dispersion energies at several volumes (4 atoms): 1 s on 4 vCPUs (Intel Xeon).", "Together these used 1.7 vCPU-minutes."]}}